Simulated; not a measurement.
{"formula": "Ti3SnB", "space_group": "P6_3/mmc", "property": "optical response and colour of a metal", "method": {"name": "r²SCAN", "program": "dft", "known_error": "In our tests on 21 metals, its reflectance near 633 nm missed the measured one by 4 percentage points in the median, but by 19 to 28 in copper, TiN and AuAl₂, and in an earlier test by 38 in VN."}, "notes": ["The spectrum is that of independent particles, without local fields or spin–orbit coupling. The free electrons' damping isn't calculated, but taken as 0.1 eV. The transitions between bands are smeared by 0.1 eV, and their lifetimes, which would smooth peaks and dips, are left out.", "A reflectance is a flat surface's at normal incidence, and the colour is that of its mirror reflection in daylight. They and ε are means over polarisations. The film is free-standing and has that mean ε, and the sunlight is AM1.5G. The sphere is far smaller than the wavelength, and a value for a range is a mean over photon energy. The dip is the lowest clear local minimum from 390 to 750 nm, and its place is only rough.", "The lowest plasmon is taken as the first energy at which ε₁ rises through zero with an ε₂ under 2, or under 5 if that zero is sharp. The strongest peak of energy loss can lie far higher. Over 8 eV ε₁ often grazes zero, so the plasmon can be many eV wide, and another zero could have counted. Its energy hasn't been tested against measurement."], "structure": {"cell": {"a": 6.036, "c": 4.931}, "sites": [["Ti", "6h", 0.8294, 0.6588, 0.25], ["Sn", "2c", "1/3", "2/3", 0.25], ["B", "2a", 0, 0, 0]], "relaxed_in": "r²SCAN", "starting_structure": "a calculated one from the Alexandria database"}, "values": {"unscreened_plasma_energy_of_free_electrons_eV": 2.65, "least_unscreened_plasma_energy_over_polarisations_eV": 2.25, "polarisation_of_plasmon_and_onset": "along c", "lowest_plasmon_eV": 17.61, "interband_onset_eV": null, "reflectance_percent": {"450 nm": 51, "550 nm": 39, "633 nm": 45, "650 nm": 46}, "permittivity_at_633_nm": {"ε1": 3.3, "ε2": 14}, "dip_in_reflectance": {"wavelength_nm": 540, "reflectance_percent": 39}, "interband_ε2": {"0.5 eV": 43, "0.75 eV": 43, "1 eV": 36, "1.25 eV": 30, "1.5 eV": 24, "2 eV": 14, "3 eV": 15, "5 eV": 9.8}, "colour_CIELAB": {"L*": 71, "a*": 5, "b*": -9, "C*": 10}, "sunlight_absorbed_by_an_opaque_piece_percent": 48, "daylight_through_a_10_nm_film_percent": 32, "width_of_hyperbolic_range_eV": 0.0, "absorption_of_a_small_sphere_in_water_um2_per_um3": {"400 to 700 nm": 13, "700 to 1350 nm": 5.7}, "mean_interband_ε2_from_800_to_2500_nm": 35}, "ground_state": {"method": "r²SCAN", "program": "dft", "energy_above_hull_meV_per_atom": 39, "magnetic_order": "none"}, "notes_on_the_results": {"notes": ["The free electrons' plasma energy is 2.65 eV (2.2 across c and 3.3 along c). The plasmon is given for light polarised along c, where the crystal conducts best. That polarisation's ε₁ first rises through zero at 0.45 eV, but with an ε₂ of 36 that is too damped to count as a plasmon. The lowest zero that is sharp, or has little loss, is the plasmon at 17.61 eV.", "Up to 8 eV, the mean ε₂ of the transitions between bands has a local peak of 21 at 2.6 eV. For light polarised along c, the ε₂ of the transitions between bands is already over 1 at 0.3 eV, the lowest energy that is looked at, so no onset is given. A clear window, in which it stays under 1 just above the plasmon, is looked for only where the plasmon lies under 5 eV.", "Between 0.5 and 5 eV, a small sphere of it in water absorbs with its most prominent peak at 2.12 eV, where its cross-section for each volume is 12 μm² per μm³ and ε is 4.7 + 11i. By 5 eV that cross-section has risen further, to 49. The sphere's plasmon needs ε₁ near −3.5 and a small ε₂.", "From 4.20 eV to 4.82 eV, ε₁ is negative for one polarisation and positive for another, and that is the widest of several such stretches. But to count as hyperbolic it has to be larger in size than ε₂ in both, and no such range is 0.05 eV wide. Within that stretch it comes nearest at 4.36 eV, where ε is −1.8 + 12i across c and 1.9 + 13i along c."]}, "run_times": {"this_property": ["r²SCAN single point with independent-particle optics (10 atoms, 441 k-points, 132 bands, k·p interpolation between the k-points): 33 s on 4 vCPUs (AMD EPYC)."]}}